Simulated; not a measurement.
{"formula": "Ti3CSb", "space_group": "Cmcm", "property": "Bader charges", "method": {"name": "r²SCAN, with Bader's analysis of the density", "program": "our DFT code", "known_error": "In our tests on over 100 crystals, our DFT code's and VASP's mean charges of an element differed by 0.01 e in the median, and by about 0.3 e at most, in perchlorates, where our DFT code's match a calculation with all the electrons."}, "notes": ["Sites are numbered by element in the order of the structure's list, and are given only where an element's atoms differ by 0.05 e or more.", "A Bader charge is not an oxidation state: in a salt it's usually smaller, and in an alloy it also counts how the atoms share the space.", "Our own script averages the atoms' charges, and gives any maximum of the density on a bond between two like atoms of a non-metal or metalloid to those atoms.", "Electrons between the atoms, as in an electride, count as an atom's unless the density has a maximum there.", "The values leave out spin–orbit coupling."], "values": {"mean_charges_e": {"Ti": 1.26, "C": -2.19, "Sb": -1.58}, "charges_of_unlike_sites_e": {"Ti1": 1.22, "Ti2": 1.28}, "mean_basin_volumes_Å3": {"Ti": 11.2, "C": 14.2, "Sb": 28.7}}, "structure": {"cell": {"a": 3.292, "b": 11.114, "c": 8.353}, "sites": [["Ti", "4c", 0, 0.0393, 0.25], ["Ti", "8f", 0, 0.3811, 0.0441], ["C", "4a", 0, 0, 0], ["Sb", "4c", 0, 0.746, 0.25]], "relaxed_in": "r²SCAN", "starting_structure": "a calculated one from the Alexandria database"}, "ground_state": {"method": "r²SCAN", "program": "our DFT code", "energy_above_hull_meV_per_atom": 0, "magnetic_order": "none"}, "run_times": {"this_property": ["Our DFT code, r²SCAN single point with Bader charges (10 atoms, 600 k-points): 36 s on 4 vCPUs (AMD EPYC)."]}}